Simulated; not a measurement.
{"material": "amorphous As₃₀Te₅₆Se₁₄", "nominal_atomic_percent": {"As": 30.0, "Se": 14.0, "Te": 56.0}, "how_its_cells_were_made": "A learned potential (a NEP) cooled 6 melts of about 100 atoms (starting temperature 1200 K) at 0.7 K/ps, under 0.3 GPa, and another, PET-MAD, annealed them. VASP, in r²SCAN+rVV10 without spin, then relaxed each glass's atoms and volume at 0 K. The melts were cooled under a load, which was chosen to bring six trial glasses near their measured densities. So fast a quench leaves more disorder than a real glass has, and the composition may really crystallise or unmix.", "cell": "Number 3 of 6. One cell's values scatter about the glass's.", "atoms_in_the_cell": {"As": 30, "Se": 14, "Te": 56}, "structure": {"method": "A learned potential's quench, last relaxed in r²SCAN+rVV10 by our DFT code.", "cubic_cell_side_angstrom": 14.914, "positions_angstrom": {"As": [[11.16, 2.8, 3.28], [4.74, 4.63, 4.93], [1.24, 4.68, 13.34], [0.95, 14.69, 5.48], [8.82, 11.76, 3.42], [1.59, 11.75, 12.23], [11.32, 4.68, 4.92], [4.23, 0.87, 12.54], [7.53, 9.33, 10.1], [2.83, 13.24, 6.25], [13.25, 7.71, 3.36], [0.19, 0.36, 10.89], [7.63, 7.93, 0.68], [2.24, 6.98, 13.02], [10.39, 11.52, 1.41], [10.59, 8.65, 14.91], [9.97, 3.62, 6.78], [10.1, 5.44, 9.83], [13.98, 6.71, 10.78], [9.52, 14.86, 1.33], [6.74, 3.73, 11.93], [2.23, 2.66, 7.62], [4.04, 7.41, 2.38], [7.27, 2.17, 4.85], [12.81, 2.73, 10.98], [10.9, 13.55, 7.7], [9.51, 1.43, 5.59], [8.84, 0.04, 7.55], [12.96, 14.08, 10.18], [10.53, 6.33, 13.82]], "Se": [[3.94, 6.66, 5.64], [8.23, 5.87, 14.33], [1.72, 13.4, 10.46], [0.29, 0.36, 13.26], [0.36, 8.32, 12.41], [11.4, 13.81, 12.03], [8.52, 9.49, 13.97], [6.09, 7.75, 11.42], [0.6, 0.87, 7.61], [8.23, 14.09, 3.24], [9.18, 13.01, 14.78], [9.67, 6.79, 7.93], [4.54, 2.93, 11.29], [12.05, 1.16, 9.23]], "Te": [[0.69, 10.03, 0.71], [4.9, 10.91, 7.28], [9.69, 8.66, 4.93], [4.1, 2.22, 14.83], [6.99, 5.62, 10.15], [14.47, 11.66, 2.73], [3.4, 12.16, 3.93], [3.54, 12.27, 13.91], [12.66, 7.27, 6.95], [12.62, 2.28, 14.72], [12.63, 4.64, 9.11], [5.18, 5.03, 2.42], [4.68, 0.15, 5.73], [5.42, 10.48, 12.97], [0.74, 8.34, 4.09], [5.51, 8.89, 3.98], [1.58, 9.24, 9.62], [4.99, 0.27, 1.64], [11.79, 14.07, 5.26], [0.97, 5.17, 9.71], [2.41, 14.01, 2.14], [14.68, 12.83, 13.78], [7.4, 12.96, 6.56], [11.97, 9.99, 3.89], [8.44, 2.56, 10.21], [10.67, 7.43, 11.42], [6.65, 14.74, 12.97], [0.51, 6.83, 6.47], [1.09, 4.95, 1.03], [14.73, 4.08, 5.01], [6.78, 8.88, 7.57], [1.25, 2.22, 1.57], [7.8, 1.74, 0.37], [3.27, 6.55, 10.63], [2.53, 9.5, 7.02], [9.53, 11.28, 7.48], [10.73, 11.39, 11.55], [6.23, 11.57, 10.53], [8.34, 3.31, 2.68], [9.75, 6.33, 3.5], [12.28, 9.95, 13.35], [12.43, 13.27, 1.69], [12.21, 9.47, 8.78], [11.71, 4.42, 1.32], [13.95, 1.79, 3.38], [13.88, 7.83, 0.76], [6.69, 10.76, 2.16], [5.1, 7.71, 14.87], [7.57, 14.79, 10.36], [2.36, 2.83, 4.97], [4.55, 1.5, 8.13], [14.12, 12.75, 5.94], [7.5, 4.36, 6.31], [14.44, 11.1, 9.34], [10.74, 2.48, 12.65], [13.62, 5.17, 12.86]]}}, "density": {"method": "The volume that VASP's r²SCAN+rVV10 gave after the learned potential's quench.", "known_error": "It was about 4% under the measured density in 32 chalcogenide glasses and films.", "g_per_cm3": 5.26}, "thermal_conductivity": {"method": "Calculated by the harmonic theory of Allen and Feldman, in r²SCAN+rVV10 without spin, by our plane-wave PAW DFT code. That relaxed the cell's atoms again at its volume, to 0.003 eV/Å, and found its force constants by perturbation theory, at 300 eV and Γ. They were interpolated to 4×4×4 wavevectors, with the long-ranged forces of the Born charges. A mode's diffusivity sums its couplings to the others by the heat flux, and we gave that sum's delta function a Gaussian's standard deviation of 0.29 meV, which is four spacings of the lower half of the modes. The modes have Bose–Einstein statistics, and the structure is frozen at every temperature. Anharmonicity, the long free paths of sound waves, any electrons' heat and a film's interfaces are left out.", "known_error": "It usually reads low, and it failed its check on changes. For about 35 chalcogenide glasses and films at room temperature, it gave a median of about 0.75 of the measured value, and 0.6 to 1.15 for eight in ten. Most bulk selenides read about 0.7, as did Ge₂Sb₂Te₅, the best-measured film, while one laboratory's films and two Te-rich glasses mostly read high. It followed the changes among bulk Ge–Ga–Se glasses, but among like tellurides it did worse than assuming none. Other temperatures are unchecked, and many such glasses soften or crystallise below 600 K.", "at_300_k_w_per_m_k": 0.128, "along_x_y_and_z_at_300_k_w_per_m_k": [0.134, 0.131, 0.119], "by_temperature_w_per_m_k": {"100 K": 0.121, "150 K": 0.125, "200 K": 0.127, "250 K": 0.128, "300 K": 0.128, "400 K": 0.128, "500 K": 0.129, "600 K": 0.129}}, "dielectric_response": {"method": "Perturbation theory in r²SCAN+rVV10 by our DFT code, on one shifted k-point, with the ions' part from the harmonic modes at Γ. One soft mode can dominate that part in a cell.", "known_error": "These weren't checked against measurements, and defect levels in a quenched cell's gap can inflate them. In 99 chalcogenide cells the electronic constant was a median 6% above that of a method in VASP, and the static one 9%. In this cell, the program warned that the k-points may be too few for this response.", "electronic_dielectric_constant": 15.8, "static_dielectric_constant": 28.9, "mean_born_charges_e": {"As": 1.12, "Se": -1.73, "Te": -0.17}}, "run_times": ["r²SCAN+rVV10 relaxation, perturbation theory with a field and Allen–Feldman sums in our DFT code (100 atoms): 3,019 s on 16 vCPUs (AMD EPYC)."]}